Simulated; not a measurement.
{"formula": "Ca2[B3O4(OH)4]Cl", "space_group": "P2_1/c", "property": "effective masses", "method": {"name": "r²SCAN without spin–orbit coupling or phonons, as the bare bands' conductivity masses, averaged over each edge's carriers at 300 K", "program": "The DFT code and BoltzTraP2 26.3.1", "known_error": "We have no test on bands as narrow as its holes', whose masses depend strongly on the functional, and whose real carriers often hop as small polarons, while in our tests the electrons' masses of 12 semiconductors were 8% off HSE06's."}, "notes": ["A carrier's mass is the harmonic mean over directions.", "The distance to the next band is the least at one k-point, among the states within 0.1 eV of the edge.", "A density-of-states mass gives the effective density of states at 300 K, and can lie under the conductivity mass where a band isn't parabolic.", "Coordinates of k are in the reciprocal axes of the conventional cell.", "The remaining notes are on the crystal's structure and ground state.", "The gap in r²SCAN is typically 20 to 30% too narrow, by our tests."], "structure": {"cell": {"a": 7.947, "b": 7.238, "c": 12.554, "beta": 93.71}, "sites": [["Ca", "4e", 0.0175, 0.1424, 0.2013], ["Ca", "4e", 0.4079, 0.6585, 0.7381], ["H", "4e", 0.1563, 0.2087, 0.9065], ["H", "4e", 0.2691, 0.5432, 0.5311], ["H", "4e", 0.3264, 0.2242, 0.116], ["H", "4e", 0.4507, 0.0704, 0.4184], ["B", "4e", 0.1004, 0.7272, 0.5859], ["B", "4e", 0.1701, 0.5872, 0.9285], ["B", "4e", 0.2964, 0.001, 0.6098], ["O", "4e", 0.0559, 0.1703, 0.8652], ["O", "4e", 0.0719, 0.7207, 0.9749], ["O", "4e", 0.1617, 0.5743, 0.8213], ["O", "4e", 0.1775, 0.6255, 0.1527], ["O", "4e", 0.2109, 0.5588, 0.5964], ["O", "4e", 0.2762, 0.0225, 0.4935], ["O", "4e", 0.2825, 0.1839, 0.6627], ["O", "4e", 0.4719, 0.5721, 0.1393], ["Cl", "4e", 0.3965, 0.5625, 0.3855]], "relaxed_in": "r²SCAN", "starting_structure": "a calculated one from the Materials Project"}, "values": {"electron_mass_mₑ": 0.58, "electron_masses_by_direction_mₑ": {"along b": 0.52, "at 8° from a": 0.57, "at 8° from the normal to the ab plane": 0.67}, "electron_density_of_states_mass_mₑ": 0.57, "effective_density_of_conduction_states_at_300_K_per_cm3": 1.1e+19, "conduction_bottom_at": "Γ", "distance_to_the_next_conduction_band_eV": 0.51, "hole_mass_mₑ": 10, "hole_masses_by_direction_mₑ": {"at 27° from [101]": 6.7, "along b": 11, "along [10−1]": 19}, "hole_density_of_states_mass_mₑ": 7.4, "effective_density_of_valence_states_at_300_K_per_cm3": 5e+20, "valence_top_at": "zone-boundary point k = (0.5, 0, 0)", "distance_to_the_next_valence_band_eV": 0.0}, "ground_state": {"method": "r²SCAN", "program": "dft", "energy_above_hull_meV_per_atom": 0, "magnetic_order": "none"}, "run_times": {"this_property": ["r²SCAN single point with band energies, 6 runs (72 atoms, 18 k-points): from 23 s (bands at 30 k-points) to 3.1 min (bands at 244 k-points) on 16 vCPUs, summing to 9.4 min.", "BoltzTraP2, band interpolation and Boltzmann transport (72 atoms, 14 bands, 476 irreducible k-points): 14 s on 4 vCPUs (AMD EPYC).", "Together these used 2.5 vCPU-hours."]}}